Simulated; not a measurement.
{"formula": "Al7BN8", "space_group": "Cm", "property": "a dopant's or impurity's charge states, levels and formation energy", "of": {"defect": "Ge on B's site"}, "series": ["Guests on B's site in Al7BN8 (Cm)", "Ge on B's site in different crystals"], "results": {"r²SCAN": {"method": {"name": "r²SCAN supercell at one k-point, searched from several starting structures in PBEsol, corrected for its size, and set against HSE06's band edges, with the energies of the states that are stable or nearly so from a larger supercell of 240 atoms", "program": "VASP 6.6.1 for the supercells and the alignment of the band edges, and our DFT code for the host's permittivities, gap in HSE06 and competing phases, with our own scripts for the search, the relaxations and the size correction", "known_error": "As it's run here, 16 levels of single donors were 0.12 eV from measured ones on average, or 39% of their mean depth. It gave no value for 4 more, which may be the harder ones. The tests of the method as it's run here weren't blind: the calculation, and our rules for which values count, were refined after results on those cases had been seen, though nothing was fitted to them. With earlier builds and no larger supercell, a blind test missed our pass mark on 20 donors, whose depths were 0.15 eV from measured ones on average (75% of the mean depth). Formation energies were checked only for 8 interstitial 3d metals in Si, and were 0.43 eV (16%) from measured ones on average, and mostly too low.", "formation_energies": "They are VASP's, all lowered by 0.08 eV, which is our DFT code's difference from it on single points at a charge of +1, each with its own elements. That is because VASP's PAW files here are lighter."}, "values": {"host_band_gap_in_HSE06_eV": 5.08, "stable_charges": null, "transition_levels": [{"charges": "+1/0", "above_valence_band_eV": null, "below_conduction_band_eV": null}, {"charges": "0/-1", "above_valence_band_eV": null, "below_conduction_band_eV": null}], "formation_energy_with_fermi_level_at_valence_band_top_eV": {"+1": -4.02, "0": null, "-1": 4.0}, "formation_energy_with_fermi_level_in_mid_gap_eV": -1.48, "growth_for_these_energies": {"favours_the_defect": "most", "chemical_potentials_from_elements_at_0_K_eV": {"Ge": 0.0, "B": -1.72}, "in_equilibrium_with": ["the phases into which the crystal would decompose, in its place", "elemental Ge", "N₂ gas at 1000 K and 1 bar", "solid BN from the Materials Project"]}, "unpaired_electrons": {"+1": 0, "0": 1, "-1": 0}}, "bader_charges": {"method": "Bader's partition of r²SCAN's density in our DFT code, on VASP's structures and spins, in units of e. They are usually much smaller than formal charges.", "by_the_cell's_charge": {"+1": {"guest": 2.08, "atom_that_it_replaces": 2.16, "nearest_neighbours": [{"element": "N", "count": 4, "mean_charge": -2.21, "in_the_perfect_crystal": -2.41}]}, "−1": {"guest": 1.0, "atom_that_it_replaces": 2.16, "nearest_neighbours": [{"element": "N", "count": 3, "mean_charge": -2.28, "in_the_perfect_crystal": -2.41}]}}}, "second_code": {"method": "Our DFT code repeated the stable states in r²SCAN as single points on VASP's structures and spins, with its own PAW files and its own energies of the elements. It then searched each for a lower electronic state, with the spin free and the atoms held. The structures, the band edges, any change in a larger supercell and any hydrogen-like estimate are taken from the first calculation, so those aren't checked. For a localised carrier only the closed shell at its structure was repeated, since its energy is taken from that.", "formation_energy_from_the_elements_in_mid_gap": {"VASP_eV": 0.32, "dft_eV": 0.24, "difference_as_percent": -25.7}, "search_by_charge": {"+1": "It found no state more than 0.05 eV lower.", "−1": "It found no state more than 0.05 eV lower."}}}, "HSE06": {"method": {"name": "HSE06 supercell at one k-point, with the atoms relaxed from where r²SCAN left them after a search in PBEsol, and corrected for its size, with r²SCAN's changes of energy in a larger supercell of 240 atoms", "program": "Our DFT code, after the semilocal runs in VASP 6.6.1, with our own scripts for the search, the relaxations and the size correction", "known_error": "As it's run here, 19 levels of single donors were 0.10 eV from measured ones on average, or 32% of their mean depth. It gave no value for 1 more, which may be the harder ones. The tests of the method as it's run here weren't blind: the calculation, and our rules for which values count, were refined after results on those cases had been seen, though nothing was fitted to them. With an earlier build of VASP, no larger supercell and the atoms held, a blind test missed our pass mark on 20 donors, whose depths were 0.13 eV from measured ones on average (59% of the mean depth)."}, "values": {"host_band_gap_eV": 5.04, "stable_charges": [1, -1], "transition_levels": [{"charges": "+1/-1", "above_valence_band_eV": 3.92, "below_conduction_band_eV": 1.12}]}}, "DD-RSH-CAM": {"method": {"name": "DD-RSH-CAM supercell at one k-point, with the atoms relaxed from where r²SCAN left them after a search in PBEsol, and corrected for its size, with r²SCAN's changes of energy in a larger supercell of 240 atoms", "program": "Our DFT code, after the semilocal runs in VASP 6.6.1, with our own scripts for the search, the relaxations and the size correction", "known_error": "As it's run here, 20 levels of single donors were 0.15 eV from measured ones on average, or 50% of their mean depth, and mostly too deep. The tests of the method as it's run here weren't blind: the calculation, and our rules for which values count, were refined after results on those cases had been seen, though nothing was fitted to them. With an earlier build of VASP, no larger supercell and the atoms held, a blind test missed our pass mark on 17 donors, whose depths were 0.19 eV from measured ones on average (79% of the mean depth)."}, "values": {"host_band_gap_eV": 5.89, "stable_charges": [1, -1], "transition_levels": [{"charges": "+1/-1", "above_valence_band_eV": 4.57, "below_conduction_band_eV": 1.32}]}}}, "agreement": "The functionals HSE06 and DD-RSH-CAM agree that this defect can turn positive (a donor level) or negative (an acceptor level), and that it is stable at a charge of +1 and −1. A level counts here however deep it is, and needn't dope the crystal. The defect has no settled list of charges in r²SCAN. The one level that can be compared is (+1/−1): HSE06 and DD-RSH-CAM put it 78% and 78% of the way up their gaps, and differ by under 1% of the gap. Levels that aren't settled in r²SCAN are left out of this comparison, and may differ more. These results aren't independent: the hybrids start from r²SCAN's structures and spins, or from each other's, and try no other charge, and r²SCAN takes HSE06's band edges.", "formation_energy_from_the_elements_in_mid_gap": {"about": "The guest comes from its element at 0 K, and any atom that it replaces returns to its own, so no compound limits their chemical potentials. The Fermi level is in the middle of HSE06's gap, and each method has its own lowest charge there. The elements have r²SCAN's structures and magnetic orders in each method, but for weak moments and moves worth under 0.05 eV, and any change that r²SCAN found in a larger supercell is added in each. Unless it's noted otherwise, the r²SCAN and rev-vdW-DF2 values are VASP's, shifted by our DFT code's difference from it on single points in r²SCAN. The HSE06 value comes from the same code and supercells as its levels, with no dispersion forces. The rev-vdW-DF2 value comes from single points in VASP on r²SCAN's structures and spins, at each charge within 0.5 eV of the lowest in r²SCAN. HSE06's and rev-vdW-DF2's formation energies haven't been checked against measurements.", "r²SCAN": {"program": "VASP, shifted towards our DFT code", "charge": 1, "energy_eV": 0.24}, "HSE06": {"program": "our DFT code", "charge": 1, "energy_eV": 0.21, "by_charge_with_fermi_level_at_valence_band_top_eV": {"+1": -2.31, "−1": 5.53}}, "rev-vdW-DF2": {"program": "VASP, shifted towards our DFT code", "charge": 1, "energy_eV": 0.65}, "agreement": {"on_the_sign": "they agree", "spread_eV": 0.44, "spread_as_percent_of_the_mean_size": 120}}, "explaining_quantities": {"about": "These are for the first supercell, and the charges that came out stable, except those whose energy is only an estimate. Each functional relaxes from the last one's structure, and stops once it's predicted to gain under 8 meV more (16 in r²SCAN, after its first step), so distances may be a few hundredths of an Å off its own minimum, or still the last one's. One k-point can split bonds that should be equal, by as much as 6% for a soft centre in a narrow gap, and so a splitting of that size doesn't show a real distortion. A guest's move off its site may be false too. Orbitals are Kohn–Sham ones at the supercell's one k-point, which misses the band edges, and count from that functional's own valence-band top with no correction for the cell's charge, so they aren't transition levels. The nearest atoms needn't all be bonded.", "host_band_edges_on_r²SCAN's_structure_with_the_mean_potentials_aligned": {"r²SCAN": {"valence_band_top_eV": 0.0, "conduction_band_bottom_eV": 4.35}, "HSE06": {"valence_band_top_eV": -0.65, "conduction_band_bottom_eV": 4.43}}, "host_static_permittivity_in_r²SCAN_principal_values": [8.9, 9.5, 9.6], "r²SCAN": {"moments_and_shares": "within VASP's atomic spheres", "nearest_atoms_of_the_replaced_atom_Å": {"N": [1.63, 1.68, 1.71, 1.71]}, "by_charge": {"+1": {"is_settled": false, "nearest_atoms_Å": {"N": [1.88, 1.88, 1.89, 1.89]}, "guest_off_its_site_Å": 0.05, "largest_move_of_a_host_atom_Å": 0.2, "the_cell's_moment_μB": 0, "highest_filled_orbital": {"eV": -0.22, "percent_on_the_guest": 0}, "lowest_empty_orbital": {"eV": 4.59, "percent_on_the_guest": 27}}, "0": {"is_settled": false, "nearest_atoms_Å": {"N": [1.98, 2.0, 2.11, 2.12]}, "guest_off_its_site_Å": 0.09, "largest_move_of_a_host_atom_Å": 0.45, "percent_of_the_trapped_carrier_on_the_guest": 36}, "-1": {"is_settled": false, "nearest_atoms_Å": {"N": [1.98, 2.01, 2.01, 2.94]}, "guest_off_its_site_Å": 0.14, "largest_move_of_a_host_atom_Å": 1.41, "the_cell's_moment_μB": 0, "highest_filled_orbital": {"eV": 1.62, "percent_on_the_guest": 36}, "lowest_empty_orbital": {"eV": 5.01, "percent_on_the_guest": 24}}}}, "HSE06": {"moments_and_shares": "Hirshfeld's and Voronoi's, in our DFT code", "nearest_atoms_of_the_replaced_atom_Å": {"N": [1.63, 1.68, 1.71, 1.71]}, "by_charge": {"+1": {"nearest_atoms_Å": {"N": [1.87, 1.88, 1.89, 1.89]}, "guest_off_its_site_Å": 0.05, "largest_move_of_a_host_atom_Å": 0.2, "the_cell's_moment_μB": 0, "highest_filled_orbital": {"eV": -0.24, "percent_on_the_guest": 0}, "lowest_empty_orbital": {"eV": 5.42, "percent_on_the_guest": 12}}, "-1": {"nearest_atoms_Å": {"N": [1.97, 2.0, 2.0, 2.95]}, "guest_off_its_site_Å": 0.12, "largest_move_of_a_host_atom_Å": 1.43, "the_cell's_moment_μB": 0, "highest_filled_orbital": {"eV": 1.76, "percent_on_the_guest": 33}, "lowest_empty_orbital": {"eV": 5.73, "percent_on_the_guest": 11}}}}, "DD-RSH-CAM": {"moments_and_shares": "Hirshfeld's and Voronoi's, in our DFT code", "nearest_atoms_of_the_replaced_atom_Å": {"N": [1.63, 1.68, 1.71, 1.71]}, "by_charge": {"+1": {"nearest_atoms_Å": {"N": [1.87, 1.87, 1.88, 1.88]}, "guest_off_its_site_Å": 0.05, "largest_move_of_a_host_atom_Å": 0.2, "the_cell's_moment_μB": 0, "highest_filled_orbital": {"eV": -0.25, "percent_on_the_guest": 0}, "lowest_empty_orbital": {"eV": 6.34, "percent_on_the_guest": 10}}, "-1": {"nearest_atoms_Å": {"N": [1.96, 2.0, 2.0, 2.96]}, "guest_off_its_site_Å": 0.1, "largest_move_of_a_host_atom_Å": 1.42, "the_cell's_moment_μB": 0, "highest_filled_orbital": {"eV": 1.99, "percent_on_the_guest": 34}, "lowest_empty_orbital": {"eV": 6.64, "percent_on_the_guest": 8}}}}}, "structure": {"host": {"relaxed_in": "r²SCAN", "relaxed_by": "our DFT code", "cell": {"a": 9.766, "b": 6.092, "c": 7.183, "beta": 132.7}, "sites": [["Al", "2a", 0, 0, 0], ["Al", "2a", 0.0951, 0, 0.6771], ["Al", "2a", 0.5158, 0, 0.004], ["Al", "4b", 0.2637, 0.2519, 0.5113], ["Al", "4b", 0.3422, 0.2447, 0.1726], ["B", "2a", 0.5887, 0, 0.6741], ["N", "2a", 0.3234, 0, 0.0039], ["N", "2a", 0.4203, 0, 0.671], ["N", "2a", 0.7938, 0, 0.9766], ["N", "2a", 0.9055, 0, 0.6749], ["N", "4b", 0.0727, 0.2707, 0.5221], ["N", "4b", 0.1504, 0.2458, 0.1743]], "starting_structure": "an ordered model of a disordered alloy, made by putting other elements into a structure from the Materials Project or the Crystallography Open Database and relaxing it with the learned potential PET-OMat"}, "defect_in_r²SCAN": {"supercell_vectors_Å": [[9.766, 0.0, 0.005], [4.883, -9.137, 0.003], [-0.018, 0.0, -10.558]], "the_16_nearest_atoms_from_the_guest_by_charge_Å": {"+1, not settled": [["N", -1.88, 0.0, 0.0], ["N", 0.54, 0.0, 1.8], ["N", 0.6, -1.56, -0.88], ["N", 0.6, 1.56, -0.88], ["N", 2.98, 0.0, 0.02], ["Al", 2.44, 0.0, 1.79], ["Al", -2.45, 0.0, 1.8], ["Al", 2.52, -1.55, -0.87], ["Al", 2.52, 1.56, -0.87], ["Al", -2.52, -1.57, -0.87], ["Al", -2.52, 1.57, -0.87], ["Al", -0.02, -1.54, -2.7], ["Al", -0.02, 1.54, -2.7], ["Al", -0.01, -3.12, 0.03], ["Al", -0.01, 3.12, 0.03], ["Al", -0.01, -1.59, 2.71]], "0, not settled": [["N", -1.98, 0.0, 0.05], ["N", 0.52, 0.0, 1.93], ["N", 0.64, -1.78, -0.93], ["N", 0.64, 1.79, -0.94], ["N", 2.94, 0.0, 0.05], ["Al", 2.4, 0.0, 1.84], ["Al", 2.5, -1.58, -0.84], ["Al", 2.5, 1.58, -0.84], ["Al", -0.03, -1.56, -2.66], ["Al", -0.03, 1.56, -2.66], ["Al", -2.53, 1.57, -0.82], ["Al", -2.53, -1.57, -0.82], ["Al", -2.48, 0.0, 1.85], ["Al", -0.03, -3.17, 0.07], ["Al", -0.03, 3.17, 0.07], ["Al", -0.04, -1.59, 2.76]], "-1, not settled": [["N", -1.97, 0.14, 0.12], ["N", 0.6, 1.75, -0.8], ["N", 0.53, 0.12, 1.94], ["N", 2.94, 0.01, 0.08], ["Al", -2.46, -1.46, -0.75], ["N", 0.99, -2.49, -1.33], ["Al", 0.04, -1.55, -2.61], ["Al", 0.0, 1.61, -2.58], ["Al", 2.41, 0.06, 1.87], ["Al", 2.48, 1.6, -0.78], ["Al", -2.47, 0.1, 1.89], ["Al", 2.53, -1.6, -0.85], ["Al", 0.0, -1.49, 2.75], ["Al", -2.53, 1.68, -0.76], ["Al", 0.03, -3.16, 0.06], ["Al", -0.03, 3.23, 0.12]]}}}, "notes": {"on all the methods": ["Charges from +1 to −1 were calculated, in a supercell of 96 atoms whose images lie 9.8 Å apart. There, at one mean-value k-point, away from Γ, VASP relaxed 32 defect structures with PBEsol, and then, with r²SCAN, the best at each charge that the defect held. A relaxation stops, often at its first step in the second functional, once it is predicted to gain under 4 meV more in the first or 8 meV in the second (16 after its first step), and that gain is counted. One that runs out of steps may have up to 50 meV left. The size correction (after Kumagai and Oba) uses a static permittivity of 8.9 to 9.6 by axis. Of the structures in PBEsol, 16 began from random distortions, at charges of +1 and −1. Where PBEsol left other forms near the best there, the lowest few were relaxed in r²SCAN too. Last, two in PBEsol began from the best structure of a nearby charge. That stage found no clearly lower state that is counted.", "Only the nearest neighbours are listed, so longer bonds may be left out.", "Every value leaves out spin–orbit coupling, which in r²SCAN hardly changes the host's gap.", "The host was relaxed with its symmetry kept. On a coarser k-mesh that both codes took, VASP's gap with the supercell's PAW files differs from our DFT code's in HSE06 by −0.005 eV (−0.1%), and in DD-RSH-CAM by −0.019 eV (−0.3%).", "DD-RSH-CAM's share of exact exchange comes from the electronic permittivity in r²SCAN, and wasn't made self-consistent. Fitted to the screening in the random-phase approximation on r²SCAN's bands, its inverse range is 1.45 Å⁻¹.", "The search can still miss a lower structure. In 91 settled defects of a random sample, twelve further random starting structures at each charge that they held lowered the least energy at some Fermi level by over 0.1 eV in 11, in r²SCAN's first supercell. The median of those falls was 0.4 eV (17% of the gap), and the largest 1.9 eV. Counting unstable charges too, 27 of 424 states fell by over 0.1 eV. This record's values include no such further random structures.", "To scale any error here, 0.1 eV is 2% of this crystal's gap in HSE06. The tests and other runs of ours that the methods' notes cite mostly used earlier builds of the programs."], "on r²SCAN": ["Aligned by the mean electrostatic potential, HSE06's valence-band top lies 0.65 eV below r²SCAN's, and its conduction-band bottom 0.08 eV above r²SCAN's, whose gap is 4.35 eV with the supercell's settings. Unless it is said below, a deep level stays put while those edges move, so its depth changes by that edge's shift.", "With r²SCAN, VASP also relaxed the states that are stable or nearly so in a larger supercell, of 240 atoms whose images lie 14.4 Å apart, and corrected them likewise. That changed their energies by −0.02 eV at +1, −0.07 eV at 0 with the electron trapped and −0.06 eV at −1. The results include those changes, while the structures and the relaxation that follows a capture are the first cell's. Any other charge takes the change of the nearest one that was repeated without a trapped carrier. Counting from the valence-band top, the first cell alone gave (+1/0) at 3.94 eV; (0/−1) at 4.12 eV. Not all of that is settled.", "The charges' crossing (+1/−1) lies 4.01 eV above the valence-band top.", "At a charge of +1, it has 4 N at 1.88 Å, where B had 4 N at 1.63 to 1.71 Å. At a charge of −1, it has 3 N at 1.98 to 2.01 Å, where B had 4 N at 1.63 to 1.71 Å (of which 1 N is now 2.99 Å away), and one N atom has moved 1.4 Å away from the defect's site. At a charge of 0 the defect has the localised electron. 36% of its orbital is on one Ge, with 51% in all on four N nearby. The Ge's 4 bonds to N, of 1.88 Å, lengthen by between 0.10 and 0.23 Å.", "These energies put the crystal 135 meV per atom above its competing phases of other formulas, so it is taken as level with them, which narrows the chemical potentials' range or fixes them.", "The following capture's numbers are only for information, and aren't settled, since the energy of one of its two charges isn't. At a charge of 0 the defect can capture a hole from the valence-band top, which frees 3.88 eV. The atoms then move, by 1.6 amu^½ Å in mass-weighted distance, and give 1.39 eV to phonons, so the emission peaks at 2.49 eV. Of that relaxation, 0.23 eV is the correction for the cell's size, mostly for the ions' polarisation beyond it. The motion and its forces are only those within the cell. By the forces that set off that motion, the phonons' mean energy is 69 meV, and so the Huang–Rhys factor is 20. That makes the band 0.73 eV wide at half its height in the cold, and 0.78 eV at 300 K. The two states' parabolas cross 1.1 eV up, which is the classical barrier to capture without light. Any error in HSE06's gap passes into these energies.", "At a charge of 0 the electron is loosely trapped. In our tests such ones came out up to 1.1 eV deeper than in HSE06, so that charge's energy and levels aren't settled.", "These numbers aren't settled, and are only for information. The charges that came out stable are +1, 0 and −1. With the Fermi level at the valence-band top, the formation energy came out at −0.14 eV at a charge of 0. A localised carrier's energy is from an orbital of the distorted cell without it, and moves with its band edge from r²SCAN to HSE06. Counted from the valence-band top, the runs put the level (+1/0) at 3.88 eV and the level (0/−1) at 4.13 eV.", "N₂ is taken as no richer than at 1000 K and 1 bar, and all else is at 0 K. No growth is in equilibrium with so unstable a crystal. ", "HSE06 often makes so wide a gap too narrow, by a few tenths of an eV or, in the widest, by over 2 eV, so levels may lie further from one edge or both than is given, and one just inside the true gap may be missed. The edges' error also passes into the formation energies of charged states, and of those with a shallow or localised carrier.", "The chemical potentials rest on energies at 0 K in r²SCAN, by our DFT code, of the elements, the host and any competing phases, each relaxed within its symmetry and searched for lower magnetic states in small cells. Those phases were picked from lists of known and predicted crystals by earlier calculations and learned potentials' estimates, so one may have been missed. Unmeasured cells that seem to be only the host with a little of the guest weren't counted."], "on HSE06": ["Our DFT code then relaxed the perfect cell and four of the defect's structures in HSE06, on the same lattice. The perfect cell's atoms moved by up to 0.01 Å, which gained 0.01 eV, and the defect's structures were given the same moves beforehand. The valence-band top and the gap of 5.04 eV are HSE06's by our DFT code for the crystal's own cell, whose atoms were relaxed likewise, but on a k-mesh and with its symmetry kept. That narrowed the gap by 0.04 eV.", "At each structure's end our DFT code searched for a lower electronic state, with the net spin free. The atoms were held in that search, so it can miss a state that is lower only once they have moved. For the states that count it found none more than 0.03 eV lower.", "With r²SCAN, VASP also relaxed the states that are stable or nearly so in a larger supercell, of 240 atoms whose images lie 14.4 Å apart, and corrected them likewise. That changed their energies by −0.02 eV at +1, −0.07 eV at 0 and −0.06 eV at −1. HSE06 wasn't run in that cell, and its energies at those charges are given the same changes. Any other charge takes the change of the nearest one that was repeated without a trapped carrier. Where its own electron is spread and not trapped, that state takes the change of the one without it.", "As the Fermi level rises through the gap, the defect's charge goes from +1 to −1. (+1/−1) lies 3.92 eV above the valence-band top and 1.12 eV below the conduction-band bottom. It takes more than one electron at once (negative U), and there the charge 0 lies 0.61 eV higher.", "Counting from the valence-band top, the study from r²SCAN's energies, in HSE06's gap of 5.08 eV on r²SCAN's structure, has (+1/0) at 3.88 eV; (0/−1) unsettled at 4.13 eV. That study's energy at a charge of 0 isn't plain r²SCAN's, whose self-interaction tends to spread a carrier. The trapped electron's energy is taken from its orbital, as calculated in the same structure without that carrier. Not all of that study's levels are settled.", "At a charge of +1, it has 4 N at 1.88 Å, where B had 4 N at 1.63 to 1.71 Å. At a charge of −1, it has 3 N at 1.97 to 2.00 Å, where B had 4 N at 1.63 to 1.71 Å (of which 1 N is now 3.03 Å away), and one N atom has moved 1.4 Å away from the defect's site.", "The defect's own relaxation in HSE06 gained 0.01 eV at +1, 0.01 eV at 0 and 0.01 eV at −1. With self-interaction taken out, the study in r²SCAN traps an electron 1.20 eV from the conduction-band bottom, at a charge of 0. Methods can differ by half an eV or more on such a carrier, even on one structure.", "HSE06 often makes so wide a gap too narrow, by a few tenths of an eV or, in the widest, by over 2 eV, so levels may lie further from one edge or both than is given, and one just inside the true gap may be missed."], "on DD-RSH-CAM": ["Our DFT code then relaxed the perfect cell and four of the defect's structures in DD-RSH-CAM, on the same lattice. The perfect cell's atoms hardly moved. The valence-band top and the gap of 5.89 eV are DD-RSH-CAM's by our DFT code for the crystal's own cell, whose atoms were relaxed likewise, but on a k-mesh and with its symmetry kept. That hardly changed the gap. DD-RSH-CAM's share of exact exchange falls from 100% at short range to 23% at long range, which is the inverse of the crystal's electronic permittivity, and is half way between at 0.3 Å.", "At each structure's end our DFT code searched for a lower electronic state, with the net spin free. The atoms were held in that search, so it can miss a state that is lower only once they have moved. For the states that count it found none more than 0.03 eV lower.", "With r²SCAN, VASP also relaxed the states that are stable or nearly so in a larger supercell, of 240 atoms whose images lie 14.4 Å apart, and corrected them likewise. That changed their energies by −0.02 eV at +1, −0.07 eV at 0 and −0.06 eV at −1. DD-RSH-CAM wasn't run in that cell, and its energies at those charges are given the same changes. Any other charge takes the change of the nearest one that was repeated without a trapped carrier. Where its own electron is spread and not trapped, that state takes the change of the one without it.", "As the Fermi level rises through the gap, the defect's charge goes from +1 to −1. (+1/−1) lies 4.57 eV above the valence-band top and 1.32 eV below the conduction-band bottom. It takes more than one electron at once (negative U), and there the charge 0 lies 0.64 eV higher.", "Counting from the valence-band top, the study from r²SCAN's energies, in HSE06's gap of 5.1 eV, has (+1/0) at 3.88 eV; (0/−1) unsettled at 4.13 eV. That puts (+1/0) 1.20 eV below HSE06's conduction-band bottom. That study's energy at a charge of 0 isn't plain r²SCAN's, whose self-interaction tends to spread a carrier. The trapped electron's energy is taken from its orbital, as calculated in the same structure without that carrier. Not all of that study's levels are settled.", "At a charge of +1, it has 4 N at 1.88 Å, where B had 4 N at 1.63 to 1.71 Å. At a charge of −1, it has 3 N at 1.96 to 2.00 Å, where B had 4 N at 1.63 to 1.71 Å (of which 1 N is now 3.05 Å away), and one N atom has moved 1.4 Å away from the defect's site.", "The defect's own relaxation in DD-RSH-CAM gained 0.01 eV at +1, 0.02 eV at 0 and 0.02 eV at −1. With self-interaction taken out, the study in r²SCAN traps an electron 1.20 eV from the conduction-band bottom, at a charge of 0. Methods can differ by half an eV or more on such a carrier, even on one structure."]}, "run_times": ["HSE06 single point, with a search for lower states, in our DFT code (96 atoms): 156 s on 8 vCPUs (AMD EPYC).", "HSE06 relaxation, with a search for lower states, in our DFT code, 5 runs (96 atoms): 151 to 2,794 s each on 8 vCPUs (AMD EPYC, Intel Xeon).", "HSE06 band edges of the host in our DFT code (16 atoms): 18 s on 16 vCPUs (AMD EPYC).", "HSE06 relaxation of the host's own cell in our DFT code (16 atoms): 50 s on 8 vCPUs (AMD EPYC).", "HSE06 band edges of the host in our DFT code (16 atoms): 128 s on 8 vCPUs (Intel Xeon).", "DD-RSH-CAM single point, with a search for lower states, in our DFT code (96 atoms): 243 s on 8 vCPUs (AMD EPYC).", "DD-RSH-CAM relaxation, with a search for lower states, in our DFT code, 5 runs (96 atoms): 151 to 1,936 s each on 8 vCPUs (AMD EPYC, Intel Xeon).", "DD-RSH-CAM band edges of the host in our DFT code (16 atoms): 27 s on 16 vCPUs (AMD EPYC).", "DD-RSH-CAM relaxation of the host's own cell in our DFT code (16 atoms): 93 s on 8 vCPUs (AMD EPYC).", "DD-RSH-CAM band edges of the host in our DFT code (16 atoms): 83 s on 8 vCPUs (AMD EPYC).", "HSE06 single point of a reference in our DFT code, 2 runs (2 to 12 atoms): 19 to 21 s each on 8 vCPUs (AMD EPYC).", "r²SCAN single point, with a search for lower states, in our DFT code, 4 runs (96 atoms): 30 to 56 s each on 8 vCPUs (AMD EPYC, Intel Xeon).", "r²SCAN single point of a reference in our DFT code, 2 runs (2 to 12 atoms): 3 s each on 8 vCPUs (AMD EPYC)."]}